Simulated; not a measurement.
{"formula": "La4Al2O9", "space_group": "P2_1/c", "property": "dielectric response", "method": {"name": "r²SCAN perturbation theory, at 0 K", "program": "dft", "known_error": "In our tests against measurements, in r²SCAN, electronic permittivities of main-group and closed-shell compounds were typically 4% too high (65 crystals), and static ones under 20 were 4% off (85, mostly measured at room temperature)."}, "notes": ["The indices and the reflectance, at normal incidence, hold well below the gap and above the vibrations, and the polarisability is by Clausius and Mossotti's relation. A single permittivity is a mean over directions, and the single index and the reflectance follow from the mean electronic permittivity. The principal indices are listed lowest first, and the birefringence is their spread.", "Tensors have x along a and y in the plane of a and b, and a Born tensor is that of the atom at its site's listed position, with a row for each direction of the field. An element's sites are numbered in the structure's order.", "The listed frequencies are harmonic, at Γ and transverse, with each degenerate set given once. Stability away from Γ wasn't calculated.", "The remaining notes are on the crystal's structure and ground state.", "The gap in r²SCAN is typically 20 to 30% too narrow, by our tests."], "values": {"static_permittivity": 15.1, "electronic_permittivity": 3.59, "ionic_permittivity": 11.5, "refractive_index": 1.89, "principal_refractive_indices": [1.876, 1.895, 1.909], "birefringence": 0.033, "reflectance_below_the_gap": 0.095, "electronic_polarisability_Å3_per_formula_unit": 26.2, "static_permittivity_tensor": [[17.8, 0, -0.1], [0, 14.2, 0], [-0.1, 0, 13.2]], "electronic_permittivity_tensor": [[3.64, 0, 0.02], [0, 3.59, 0], [0.02, 0, 3.52]], "born_charges_e": [{"site": "La1", "mean": 3.94, "tensor": [[3.98, 0.01, 0.05], [0, 4.05, 0.6], [0.05, 0.61, 3.78]]}, {"site": "La2", "mean": 3.93, "tensor": [[4.07, 0.07, 0.07], [0.06, 3.91, 0.22], [0.03, 0.38, 3.82]]}, {"site": "La3", "mean": 3.93, "tensor": [[4.4, 0.08, 0], [0.07, 4.0, -0.3], [0.05, -0.49, 3.4]]}, {"site": "La4", "mean": 4.0, "tensor": [[4.5, 0.04, 0.03], [0.03, 3.98, -0.67], [0.02, -0.72, 3.53]]}, {"site": "Al1", "mean": 2.57, "tensor": [[2.18, -0.14, 0.03], [-0.27, 2.62, -0.26], [-0.01, -0.35, 2.92]]}, {"site": "Al2", "mean": 2.56, "tensor": [[2.18, -0.14, -0.01], [-0.28, 2.63, 0.33], [0.01, 0.33, 2.86]]}, {"site": "O1", "mean": -2.11, "tensor": [[-2.39, 0, -0.01], [0, -1.88, -0.15], [0, -0.18, -2.06]]}, {"site": "O2", "mean": -2.62, "tensor": [[-2.7, 0.08, 0], [0.04, -2.42, -0.22], [0.04, -0.05, -2.73]]}, {"site": "O3", "mean": -2.29, "tensor": [[-2.06, -0.27, 0.24], [-0.23, -2.21, -0.18], [0.2, -0.23, -2.61]]}, {"site": "O4", "mean": -2.24, "tensor": [[-2.32, 0.03, 0], [0.12, -2.58, 0.2], [0, 0.25, -1.83]]}, {"site": "O5", "mean": -2.3, "tensor": [[-2.35, 0.35, 0.23], [0.25, -2.47, 0.18], [0.18, 0.25, -2.08]]}, {"site": "O6", "mean": -2.27, "tensor": [[-2.34, 0.4, -0.27], [0.31, -2.44, -0.02], [-0.21, -0.11, -2.02]]}, {"site": "O7", "mean": -2.25, "tensor": [[-2.33, 0.04, -0.04], [0.13, -2.63, -0.25], [-0.02, -0.28, -1.79]]}, {"site": "O8", "mean": -2.26, "tensor": [[-2.13, -0.29, -0.3], [-0.25, -2.25, -0.03], [-0.27, 0.08, -2.41]]}, {"site": "O9", "mean": -2.59, "tensor": [[-2.69, -0.07, -0.02], [-0.03, -2.31, -0.26], [-0.07, -0.06, -2.77]]}], "infrared_active_frequencies_cm-1": [73, 77, 86, 90, 93, 94, 94, 103, 108, 113, 115, 117, 123, 130, 131, 133, 139, 144, 149, 161, 161, 168, 176, 180, 186, 197, 197, 203, 203, 210, 210, 213, 222, 232, 237, 238, 248, 262, 263, 274, 279, 282, 289, 296, 301, 304, 307, 309, 318, 319, 322, 331, 358, 363, 375, 380, 389, 398, 399, 406, 410, 415, 417, 437, 444, 455, 463, 479, 493, 505, 519, 548, 562, 676, 679, 704, 707, 721, 728, 743, 751, 763, 773, 803, 838, 870, 871], "permittivity_that_each_adds": [0.01, 0.09, 0.15, 0.0, 0.07, 0.1, 0.05, 0.03, 0.06, 0.01, 0.11, 0.0, 0.67, 0.0, 0.45, 0.01, 0.96, 0.04, 0.31, 0.06, 0.22, 0.02, 0.17, 0.0, 0.17, 0.33, 0.8, 0.45, 0.03, 0.52, 1.28, 0.28, 0.1, 0.13, 0.12, 0.01, 0.06, 0.06, 0.46, 0.03, 0.0, 0.47, 0.16, 0.29, 0.24, 0.12, 0.09, 0.2, 0.06, 0.01, 0.01, 0.02, 0.15, 0.04, 0.28, 0.02, 0.03, 0.0, 0.11, 0.11, 0.01, 0.02, 0.02, 0.02, 0.01, 0.01, 0.0, 0.0, 0.01, 0.05, 0.0, 0.0, 0.01, 0.02, 0.08, 0.0, 0.15, 0.01, 0.01, 0.02, 0.14, 0.0, 0.0, 0.03, 0.01, 0.0, 0.03], "other_optical_frequencies_cm-1": [74, 75, 79, 80, 87, 90, 92, 95, 101, 103, 107, 110, 111, 117, 122, 125, 131, 141, 142, 152, 152, 156, 157, 157, 167, 177, 185, 187, 196, 198, 198, 208, 212, 217, 223, 227, 230, 238, 242, 252, 254, 270, 279, 288, 289, 296, 300, 302, 303, 307, 313, 331, 343, 344, 346, 360, 361, 368, 381, 381, 394, 396, 400, 417, 422, 430, 441, 446, 460, 462, 495, 495, 510, 523, 558, 559, 675, 682, 705, 708, 714, 733, 740, 763, 770, 777, 783, 809, 870, 871], "highest_polar_longitudinal_frequency_cm-1": 888}, "structure": {"cell": {"a": 7.946, "b": 11.087, "c": 11.449, "beta": 109.82}, "sites": [["La", "4e", 0.0246, 0.0943, 0.2922], ["La", "4e", 0.1667, 0.6256, 0.5737], ["La", "4e", 0.3369, 0.1262, 0.9173], ["La", "4e", 0.4721, 0.5811, 0.188], ["Al", "4e", 0.1503, 0.1937, 0.6229], ["Al", "4e", 0.2721, 0.6957, 0.8689], ["O", "4e", 0.0633, 0.7392, 0.8778], ["O", "4e", 0.0703, 0.0079, 0.8981], ["O", "4e", 0.1374, 0.2284, 0.4708], ["O", "4e", 0.2029, 0.0445, 0.6748], ["O", "4e", 0.2694, 0.7172, 0.2388], ["O", "4e", 0.281, 0.2156, 0.2471], ["O", "4e", 0.279, 0.5443, 0.8268], ["O", "4e", 0.4146, 0.7336, 0.0172], ["O", "4e", 0.4252, 0, 0.1064]], "relaxed_in": "r²SCAN", "starting_structure": "a calculated one from the Materials Project"}, "ground_state": {"method": "r²SCAN", "program": "dft", "energy_above_hull_meV_per_atom": 12, "magnetic_order": "none"}, "notes_on_the_results": {"notes": ["Of the 11.5 that the ions add to the mean permittivity, 1.28 comes from the vibration at 210 cm⁻¹ (kinetic energy 61% O, 24% La and 15% Al) and 0.96 from that at 139 cm⁻¹ (57% La and 35% O). The lowest vibration that adds 0.1 or more is at 86 cm⁻¹ (80% La and 17% O), and adds 0.15. The polar vibrations' mean frequency, weighted by what each adds and taken over inverse squares, is 178 cm⁻¹.", "The lowest optical vibration's kinetic energy is 92% La, and the highest one's 85% O and 15% Al.", "The structure's symmetry forbids piezoelectricity."]}, "run_times": {"this_property": ["r²SCAN DFPT Γ-point phonons, permittivity and Born charges with their ground state (60 atoms, 12 k-points, further k-points of its own for the field's response): 6.8 min on 16 vCPUs (AMD EPYC)."]}}